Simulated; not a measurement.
{"material": "Cr(110) on MgF₂(101) (rutile structure)", "family": "metal films on oxides and halides", "design": {"metal": "Cr(110)", "substrate": "MgF2(101)"}, "interface": "Cr(110) on MgF₂(101) (rutile structure)", "metal_structure": "bcc", "model": "A clean film on a clean face, at 0 K. It is strained to a common cell with at least six of its atoms to a layer, and never to a smaller one or a multiple of that, even where the two lattices match, so it usually meets the face at many different sites. The work of adhesion is the work to part them, or twice the metal's surface energy if that is less. The contact angle follows from it by the Young–Dupré equation.", "method": "r²SCAN+rVV10 with PAW at 450 eV, in our DFT code. The learned potential PET-MAD searched for the face's reconstruction and the film's placing, and DFT relaxed the lowest that it found, with the ceramic's lower half held and the film's outer layers rigid. There is no dipole correction. Each material's crystal and surface energy, and an insulator's band edges, were calculated once beforehand, and aren't among this design's timed runs.", "check_against_measurements": {"summary": "The work of adhesion was compared with published wetting, mostly read at second hand (Harding 1970, Ogino 1973, Li 1992, Gladkikh 2015, and others). Nearly all is of liquid drops, whose works were divided by 0.78, the median ratio of the liquids' measured tensions to the calculated surface energies. On 46 pairs, changes were 0.73 J/m² off, against 0.84 for predicting none, but changes of substrate alone were no better than predicting none, and Fe, Co and Ni on silica came out about 1 J/m² too low. So the least change is supported only for a change of metal. A single contact angle, fitted to all pairs, does better, at 0.60. Pairs that reacted in the laboratory were left out, though some are allowed here, such as Ti on MgO. The angle was not scored, and the height and the barrier are unchecked. Three pairs that were found later, on Y₂O₃ and BaTiO₃, were missed by 0.4 to 0.6 J/m², and leave those figures nearly as they are. Only 16 of the listed crystals were compared, so the rest are unchecked, as are films of Sb, Bi and compounds.", "properties": {"work of adhesion": {"bar": "missed, with an error in a change of 0.73 J/m² where at most 0.45 was allowed, and 73% of signs right where 80% were needed", "least_change_taken_as_resolved": "0.8 J/m²"}}, "failed": {"a work of adhesion's change between two substrates": "an error in a change of 0.68 J/m², against a bar of 0.45 and 0.60 for predicting no change"}}, "warnings": ["This method makes chromium far too magnetic, with 2.4 to 2.8 μB inside test films and a lattice constant of 2.945 Å in our DFT code, and 2.7 μB and 2.950 Å for the crystal in VASP, against a measured 0.62 μB and 2.884 Å (as quoted by Harris-Lee et al. 2021, arXiv:2103.02532). Held nonmagnetic, in cells of other strains, its surface energy was a quarter higher, and its work to part about 0.1 J/m² higher on three oxides and 1.0 higher on one nitride. So its values needn't be real chromium's.", "The pair was screened for reactions by a potential with no spin, which can miss this metal's."], "work_of_adhesion_J_per_m2": 0.79, "work_to_part_J_per_m2": 0.79, "work_to_part_before_sides_relax_J_per_m2": 1.09, "work_to_part_by_PET_MAD_J_per_m2": 0.74, "given_back_as_sides_relax_J_per_m2": {"film": 0.07, "ceramic": 0.24}, "contact_angle_degrees": 138, "metal_surface_energy_J_per_m2": 3.13, "ceramic_surface_energy_mean_of_both_faces_J_per_m2": 1.01, "first_layer_above_highest_ceramic_atom_angstrom": 1.92, "first_layer_to_nearest_ceramic_atom": {"Cr–F": {"least_angstrom": 2.11, "mean_angstrom": 2.6, "film_atoms": 16, "film_atoms_near_the_least": 9, "near_means_within_angstrom": 0.35}, "Cr–Mg": {"least_angstrom": 2.96, "mean_angstrom": 3.18, "film_atoms": 16, "film_atoms_near_the_least": 12, "near_means_within_angstrom": 0.35}}, "in_the_top_angstrom_of_a_cell_of_the_bare_face": "2 F and 2 Mg", "area_angstrom2": 101.6, "film_principal_strains": [0.0404, -0.0049], "angle_as_laid_between_film_shortest_in_plane_bond_and_face_shortest_repeat_degrees": 40.6, "k_mesh": [4, 2, 1], "electron_barrier_with_HSE06_edges_eV": 2.85, "ceramic_HSE06_gap_on_its_mesh_eV": 9.54, "barrier_range_over_the_middle_atoms_eV": 0.22, "barrier_definition": "The bulk's HSE06 conduction edge, lined up on the electrostatic potential at the slab's middle atoms, less the slab's r²SCAN+rVV10 Fermi level. The range is the span of those atoms' line-ups. That span is between single sites of a thin, relaxed slab, and isn't the mean's error. In 173 test designs the innermost atoms alone moved the mean by at most about 0.25 eV.", "bulk_HSE06_and_r2SCAN_edges_seconds_on_16_CPUs": 7, "structure_relaxed_by_PET_MAD": {"cell_angstrom": [[-5.516, 4.604, 0.0], [-11.033, -9.209, 0.0], [0.0, 0.0, 27.994]], "elements": ["F", "F", "F", "F", "F", "F", "F", "F", "Mg", "Mg", "Mg", "Mg", "Mg", "Mg", "Mg", "Mg", "F", "F", "F", "F", "F", "F", "F", "F", "F", "F", "F", "F", "F", "F", "F", "F", "Mg", "Mg", "Mg", "Mg", "Mg", "Mg", "Mg", "Mg", "F", "F", "F", "F", "F", "F", "F", "F", "F", "F", "F", "F", "F", "F", "F", "F", "Mg", "Mg", "Mg", "Mg", "Mg", "Mg", "Mg", "Mg", "F", "F", "F", "F", "F", "F", "F", "F", "F", "F", "F", "F", "F", "F", "F", "F", "Mg", "Mg", "Mg", "Mg", "Mg", "Mg", "Mg", "Mg", "F", "F", "F", "F", "F", "F", "F", "F", "Cr", "Cr", "Cr", "Cr", "Cr", "Cr", "Cr", "Cr", "Cr", "Cr", "Cr", "Cr", "Cr", "Cr", "Cr", "Cr", "Cr", "Cr", "Cr", "Cr", "Cr", "Cr", "Cr", "Cr", "Cr", "Cr", "Cr", "Cr", "Cr", "Cr", "Cr", "Cr", "Cr", "Cr", "Cr", "Cr", "Cr", "Cr", "Cr", "Cr", "Cr", "Cr", "Cr", "Cr", "Cr", "Cr", "Cr", "Cr", "Cr", "Cr", "Cr", "Cr", "Cr", "Cr", "Cr", "Cr", "Cr", "Cr", "Cr", "Cr", "Cr", "Cr", "Cr", "Cr"], "positions_angstrom": [[-10.035, -1.383, 5.502], [-10.035, -5.987, 5.502], [-4.519, 3.222, 5.502], [-4.519, -1.383, 5.502], [-7.276, -0.919, 5.5], [-7.276, -5.523, 5.5], [-12.792, -5.523, 5.5], [-1.76, -0.919, 5.5], [-6.055, -2.17, 6.284], [-11.571, -2.17, 6.284], [-11.571, -6.774, 6.284], [-6.055, 2.434, 6.284], [-8.812, -4.739, 6.286], [-14.328, -4.739, 6.286], [-3.295, -0.135, 6.286], [-8.812, -0.135, 6.286], [-7.694, -3.202, 6.948], [-13.21, -3.202, 6.948], [-2.177, 1.402, 6.948], [-7.694, 1.402, 6.948], [-10.452, -3.704, 6.948], [-10.452, -8.308, 6.948], [-4.936, 0.9, 6.948], [-4.936, -3.704, 6.948], [-6.182, -1.396, 8.078], [-11.699, -1.396, 8.078], [-11.699, -6.0, 8.078], [-6.182, 3.208, 8.078], [-8.939, -0.907, 8.079], [-8.939, -5.511, 8.079], [-14.456, -5.511, 8.079], [-3.423, -0.907, 8.079], [-7.782, -2.331, 8.786], [-13.298, -2.331, 8.786], [-13.298, -6.935, 8.786], [-7.782, 2.274, 8.786], [-10.54, -4.577, 8.784], [-16.056, -4.577, 8.784], [-5.024, 0.027, 8.784], [-10.54, 0.027, 8.784], [-9.373, -3.21, 9.56], [-9.373, -7.815, 9.56], [-3.857, 1.394, 9.56], [-3.857, -3.21, 9.56], [-6.615, -3.696, 9.56], [-12.131, -3.696, 9.56], [-1.098, 0.908, 9.56], [-6.615, 0.908, 9.56], [-7.84, -1.411, 10.589], [-7.865, -6.013, 10.575], [-13.369, -6.016, 10.604], [-2.308, -1.426, 10.597], [-10.607, -0.902, 10.569], [-10.616, -5.477, 10.585], [-5.082, 3.724, 10.609], [-5.076, -0.894, 10.598], [-9.454, -2.306, 11.309], [-9.487, -6.892, 11.312], [-3.949, 2.293, 11.321], [-3.917, -2.313, 11.323], [-6.697, -4.621, 11.307], [-12.234, -4.582, 11.316], [-1.181, 0.01, 11.324], [-6.687, -0.009, 11.323], [-5.482, -3.262, 12.121], [-11.039, -3.212, 12.108], [-11.117, -7.742, 12.086], [-5.537, 1.388, 12.149], [-8.268, -3.687, 12.114], [-13.841, -3.672, 12.129], [-2.808, 0.87, 12.087], [-8.254, 0.904, 12.146], [-9.558, -1.345, 13.085], [-9.558, -5.984, 13.127], [-3.993, 3.153, 13.161], [-3.98, -1.42, 13.14], [-6.755, -0.959, 13.138], [-6.822, -5.615, 13.062], [-12.296, -5.39, 13.152], [-1.229, -0.872, 13.177], [-5.58, -2.338, 13.863], [-11.127, -2.292, 13.863], [-11.201, -6.816, 13.885], [-5.618, 2.306, 13.918], [-8.368, -4.645, 13.859], [-13.966, -4.585, 13.88], [-2.859, 0.02, 13.874], [-8.355, -0.062, 13.892], [-6.942, -3.517, 14.54], [-12.683, -3.239, 14.776], [-1.848, 1.598, 14.512], [-7.128, 1.29, 14.706], [-9.814, -3.544, 14.55], [-10.104, -8.295, 14.467], [-4.506, 0.768, 14.691], [-4.236, -3.568, 14.742], [-12.709, 0.657, 16.598], [-8.468, 1.749, 16.57], [-15.815, -3.478, 16.555], [-11.942, -2.27, 16.703], [-13.333, 3.401, 16.778], [-20.197, -4.579, 16.709], [-15.312, -6.224, 16.771], [-16.7, -0.707, 16.752], [-14.861, 1.453, 16.557], [-10.874, 2.642, 16.841], [-18.317, -2.52, 16.552], [-14.365, -1.437, 16.762], [-10.109, -0.347, 16.666], [-5.96, 0.858, 16.597], [-17.752, -5.453, 16.753], [-13.637, -4.262, 16.718], [-14.633, 0.03, 18.493], [-10.515, 1.149, 18.499], [-18.05, -3.982, 18.441], [-13.976, -2.852, 18.545], [-9.846, -1.709, 18.488], [-11.2, 4.084, 18.484], [-17.409, -6.911, 18.471], [-18.764, -1.131, 18.511], [-12.955, 2.02, 18.52], [-8.774, 3.169, 18.47], [-16.383, -2.006, 18.527], [-12.229, -0.841, 18.477], [-8.098, 0.346, 18.472], [-20.485, -3.139, 18.5], [-15.654, -4.878, 18.502], [-11.52, -3.689, 18.488], [-12.578, 0.595, 20.411], [-8.441, 1.746, 20.411], [-16.026, -3.434, 20.411], [-11.889, -2.283, 20.411], [-13.268, 3.472, 20.411], [-20.163, -4.585, 20.411], [-15.336, -6.312, 20.411], [-16.715, -0.556, 20.411], [-14.992, 1.458, 20.411], [-10.854, 2.609, 20.411], [-18.439, -2.571, 20.411], [-14.302, -1.42, 20.411], [-10.165, -0.269, 20.411], [-6.028, 0.882, 20.411], [-17.75, -5.448, 20.411], [-13.612, -4.297, 20.411], [-14.647, 0.019, 22.494], [-10.51, 1.17, 22.494], [-18.094, -4.01, 22.494], [-13.957, -2.858, 22.494], [-9.82, -1.707, 22.494], [-11.199, 4.048, 22.494], [-17.405, -6.887, 22.494], [-18.784, -1.132, 22.494], [-12.923, 2.034, 22.494], [-8.786, 3.185, 22.494], [-16.371, -1.995, 22.494], [-12.233, -0.844, 22.494], [-8.096, 0.307, 22.494], [-20.508, -3.146, 22.494], [-15.681, -4.873, 22.494], [-11.544, -3.722, 22.494]]}, "structure_relaxed_by_DFT": {"cell_angstrom": [[-5.516, 4.604, 0.0], [-11.033, -9.209, 0.0], [0.0, 0.0, 27.994]], "elements": ["F", "F", "F", "F", "F", "F", "F", "F", "Mg", "Mg", "Mg", "Mg", "Mg", "Mg", "Mg", "Mg", "F", "F", "F", "F", "F", "F", "F", "F", "F", "F", "F", "F", "F", "F", "F", "F", "Mg", "Mg", "Mg", "Mg", "Mg", "Mg", "Mg", "Mg", "F", "F", "F", "F", "F", "F", "F", "F", "F", "F", "F", "F", "F", "F", "F", "F", "Mg", "Mg", "Mg", "Mg", "Mg", "Mg", "Mg", "Mg", "F", "F", "F", "F", "F", "F", "F", "F", "F", "F", "F", "F", "F", "F", "F", "F", "Mg", "Mg", "Mg", "Mg", "Mg", "Mg", "Mg", "Mg", "F", "F", "F", "F", "F", "F", "F", "F", "Cr", "Cr", "Cr", "Cr", "Cr", "Cr", "Cr", "Cr", "Cr", "Cr", "Cr", "Cr", "Cr", "Cr", "Cr", "Cr", "Cr", "Cr", "Cr", "Cr", "Cr", "Cr", "Cr", "Cr", "Cr", "Cr", "Cr", "Cr", "Cr", "Cr", "Cr", "Cr", "Cr", "Cr", "Cr", "Cr", "Cr", "Cr", "Cr", "Cr", "Cr", "Cr", "Cr", "Cr", "Cr", "Cr", "Cr", "Cr", "Cr", "Cr", "Cr", "Cr", "Cr", "Cr", "Cr", "Cr", "Cr", "Cr", "Cr", "Cr", "Cr", "Cr", "Cr", "Cr"], "positions_angstrom": [[-10.035, -1.383, 5.502], [-10.035, -5.987, 5.502], [-4.519, 3.222, 5.502], [-4.519, -1.383, 5.502], [-7.276, -0.919, 5.5], [-7.276, -5.523, 5.5], [-12.792, -5.523, 5.5], [-1.76, -0.919, 5.5], [-6.055, -2.17, 6.284], [-11.571, -2.17, 6.284], [-11.571, -6.774, 6.284], [-6.055, 2.434, 6.284], [-8.812, -4.739, 6.286], [-14.328, -4.739, 6.286], [-3.295, -0.135, 6.286], [-8.812, -0.135, 6.286], [-7.694, -3.202, 6.948], [-13.21, -3.202, 6.948], [-2.177, 1.402, 6.948], [-7.694, 1.402, 6.948], [-10.452, -3.704, 6.948], [-10.452, -8.308, 6.948], [-4.936, 0.9, 6.948], [-4.936, -3.704, 6.948], [-6.182, -1.396, 8.078], [-11.699, -1.396, 8.078], [-11.699, -6.0, 8.078], [-6.182, 3.208, 8.078], [-8.939, -0.907, 8.079], [-8.939, -5.511, 8.079], [-14.456, -5.511, 8.079], [-3.423, -0.907, 8.079], [-7.782, -2.331, 8.786], [-13.298, -2.331, 8.786], [-13.298, -6.935, 8.786], [-7.782, 2.274, 8.786], [-10.54, -4.577, 8.784], [-16.056, -4.577, 8.784], [-5.024, 0.027, 8.784], [-10.54, 0.027, 8.784], [-9.373, -3.21, 9.56], [-9.373, -7.815, 9.56], [-3.857, 1.394, 9.56], [-3.857, -3.21, 9.56], [-6.615, -3.696, 9.56], [-12.131, -3.696, 9.56], [-1.098, 0.908, 9.56], [-6.615, 0.908, 9.56], [-7.829, -1.412, 10.567], [-7.857, -6.004, 10.553], [-13.366, -6.017, 10.588], [-2.306, -1.438, 10.581], [-10.602, -0.903, 10.558], [-10.622, -5.485, 10.56], [-5.072, 3.71, 10.577], [-5.055, -0.906, 10.581], [-9.435, -2.299, 11.328], [-9.468, -6.881, 11.317], [-3.934, 2.283, 11.347], [-3.902, -2.335, 11.357], [-6.682, -4.617, 11.336], [-12.232, -4.584, 11.325], [-1.166, -0.017, 11.331], [-6.651, -0.024, 11.343], [-5.472, -3.272, 12.147], [-11.037, -3.21, 12.084], [-11.098, -7.755, 12.062], [-5.516, 1.385, 12.152], [-8.266, -3.695, 12.108], [-13.827, -3.658, 12.128], [-2.789, 0.843, 12.08], [-8.242, 0.857, 12.125], [-9.551, -1.366, 13.087], [-9.588, -5.943, 13.073], [-3.977, 3.186, 13.128], [-3.933, -1.474, 13.158], [-6.715, -1.013, 13.095], [-6.841, -5.634, 13.057], [-12.292, -5.383, 13.136], [-1.184, -0.899, 13.13], [-5.543, -2.364, 13.944], [-11.147, -2.315, 13.845], [-11.196, -6.824, 13.821], [-5.562, 2.304, 13.962], [-8.386, -4.652, 13.868], [-13.957, -4.574, 13.9], [-2.794, -0.023, 13.882], [-8.281, -0.108, 13.877], [-6.988, -3.514, 14.57], [-12.671, -3.257, 14.799], [-1.807, 1.596, 14.495], [-7.108, 1.283, 14.661], [-9.831, -3.539, 14.576], [-10.016, -8.184, 14.528], [-4.405, 0.757, 14.671], [-4.26, -3.775, 14.729], [-12.635, 0.709, 16.641], [-8.497, 1.906, 16.612], [-15.972, -3.39, 16.615], [-11.93, -2.169, 16.754], [-13.291, 3.541, 16.823], [-20.217, -4.479, 16.706], [-15.332, -6.168, 16.791], [-16.7, -0.528, 16.796], [-15.019, 1.566, 16.616], [-10.906, 2.764, 16.893], [-18.41, -2.484, 16.569], [-14.33, -1.304, 16.832], [-10.214, -0.175, 16.625], [-6.081, 0.996, 16.702], [-17.764, -5.355, 16.761], [-13.577, -4.224, 16.82], [-14.651, 0.134, 18.816], [-10.528, 1.258, 18.805], [-18.11, -3.899, 18.782], [-13.979, -2.764, 18.84], [-9.86, -1.613, 18.799], [-11.228, 4.167, 18.848], [-17.44, -6.789, 18.807], [-18.793, -1.042, 18.823], [-12.972, 2.114, 18.831], [-8.804, 3.298, 18.82], [-16.405, -1.917, 18.81], [-12.235, -0.736, 18.805], [-8.13, 0.418, 18.799], [-20.527, -3.049, 18.798], [-15.691, -4.768, 18.818], [-11.542, -3.615, 18.827], [-12.599, 0.692, 20.89], [-8.462, 1.844, 20.89], [-16.047, -3.336, 20.89], [-11.909, -2.185, 20.89], [-13.288, 3.57, 20.89], [-20.184, -4.487, 20.89], [-15.357, -6.214, 20.89], [-16.736, -0.459, 20.89], [-15.012, 1.556, 20.89], [-10.875, 2.707, 20.89], [-18.46, -2.473, 20.89], [-14.323, -1.322, 20.89], [-10.185, -0.171, 20.89], [-6.048, 0.98, 20.89], [-17.77, -5.351, 20.89], [-13.633, -4.2, 20.89], [-14.667, 0.117, 22.972], [-10.53, 1.268, 22.972], [-18.115, -3.912, 22.972], [-13.978, -2.761, 22.972], [-9.841, -1.61, 22.972], [-11.22, 4.146, 22.972], [-17.426, -6.789, 22.972], [-18.805, -1.034, 22.972], [-12.944, 2.131, 22.972], [-8.806, 3.282, 22.972], [-16.391, -1.897, 22.972], [-12.254, -0.746, 22.972], [-8.117, 0.405, 22.972], [-20.528, -3.048, 22.972], [-15.702, -4.775, 22.972], [-11.564, -3.624, 22.972]]}, "run_times": ["search of a film's placings with PET-MAD (160 atoms): 167 s on 16 vCPUs (AMD EPYC).", "r²SCAN+rVV10 relaxation of a slab in our DFT code (160 atoms): 2,088 s on 60 vCPUs (AMD EPYC).", "r²SCAN+rVV10 relaxation of a slab in our DFT code, 5 runs (64 to 96 atoms): 70 to 1,000 s each on 16 vCPUs (AMD EPYC, Intel Xeon).", "r²SCAN+rVV10 levels of a slab in our DFT code (160 atoms): 215 s on 60 vCPUs (Intel Xeon)."]}